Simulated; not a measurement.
{"film": "amorphous Ga₂O₃", "defect": "an oxygen vacancy", "method": "Plane-wave PAW DFT in VASP 6.6.1, with the potentials In_d, Ga_d_GW, Zn, O and H, at 450 eV, in a periodic amorphous cell of about 72 metal atoms, made self-consistent at the one k-point (¼, ¼, ¼). Each run begins with a rough one in PBEsol, which in a charged cell gives a BRMIX warning, as it starts from neutral atoms. Every run is a single point at a structure that r²SCAN relaxed in our DFT code, in a cell that a learned potential had quenched. A defect's structure is a minimum from a search about one site. It needn't be the lowest there, nor its charge the stable one. The cell has one defect for about 100 O, and a uniform background cancels any charge. Its O are matched to the perfect film's by the least movement, which also names any vacant site, and a distance from the defect is from the nearest of that site and its H. The O K edge is the absorption of X-rays by one O's 1s electron, in the dipole approximation, as the mean of three polarisations. The cell is made self-consistent, without spin, with a whole 1s electron or half of one taken from that O and from the cell, in the meta-GGA r²SCAN or LAK. With that density held, the empty levels are found at four special k-points. A line's energy is its level, plus the cost in total energy of the whole hole in the same functional, plus one constant for each method, which puts crystalline ZnO's highest peak at 537.6 eV, the median of seven published spectra, which span 1.1 eV. Lines are Gaussians, 1 eV wide at half height, and there are no vibrations or excitations of a second electron. Everything is for 528 to 548 eV. The edge is where the cross-section first reaches 0.25 Mb, the mean energy is weighted by it, and a peak is a maximum that stands out by 3% of the highest. An initial-state shift is the depth of r²SCAN's 1s level with no hole, less the mean in the perfect cell. For that, the levels of the half of the atoms that lie furthest from the defect are aligned with the perfect cell's. The O is the hydroxyl's, or at a vacancy the one within 4 Å whose level the vacancy changes most, up or down. It's compared with the O at the same site of the perfect film. A film's spectrum would be the mean over all its O. In, Ga and Zn count as bonded to O within 2.65, 2.35 and 2.5 Å, and to H within 2.45, 2.2 and 2.25, and H to O within 1.3.", "film's_making": "The film is modelled by 8 cubic, periodic and stoichiometric cells of 180 atoms, with no surface and no hydrogen of their own. A learned potential cooled each from a melt, at 10 K/ps from 1,900 to 700 K, at no pressure. r²SCAN relaxed the cells to zero pressure, though a cube keeps a shear stress of about 1 GPa, and aged them: it put a vacancy (neutral, and +2) or a proton at each O, or a hydride beside each metal atom, relaxed, undid that and relaxed again, and kept any form that was over 0.04 eV lower with no O–O or metal–metal bond. A wider search can still find lower ones. A sputtered or ALD film isn't made so, and its structure may differ.", "known_errors": "At three sites in r²SCAN with a whole hole, a 3×3×3 mesh in place of the four k-points changed the cross-section by 1% on average, and moved the edge and peaks by at most 0.1 eV, though a faint peak can come or go. No larger cell was tried, and no second code has repeated a spectrum.", "lab_check": "Six measured peaks of crystalline β-Ga₂O₃, In₂O₃ and Mg(OH)₂ were compared with our nearest ones. On the scale that we had fixed beforehand, from the highest peaks of ZnO and MgO, r²SCAN's with a whole hole were 1.0 eV off on average, or 30% of the peaks' spacing, which misses our bar of 15%. That matched different peaks of MgO, so after seeing the spectra we set the scale here on ZnO alone. On it the miss is 0.5 eV (15%) with a whole hole in either functional, which is no fresh test. Half a hole does as well on the oxides, but gives no separate first peak in the hydroxide. The heights weren't checked, and we found no measured spectrum of a film like these or of a defect.", "series": "O K edges: oxygen vacancies in amorphous Ga₂O₃", "cell": {"name": "cell 4, site 168", "atoms_with_no_defect": "Ga72 O108", "side_Å": 12.82, "film's_density_g/cm³": 5.26}, "charge": "0", "metals_about_the_vacant_site_in_the_perfect_film": "Ga3", "atoms_within_4_Å_of_the_defect_or_described_below,_by_their_numbers_in_this_cell,_xyz_in_Å": "the vacant site: 0.00 0.00 0.00; Ga 33: -1.45 -0.21 0.41; Ga 37: 0.47 -0.78 -1.30; O 101: 1.81 1.65 0.03; Ga 68: 1.80 0.66 1.58; O 162: 1.57 -1.19 1.77; O 115: 0.98 0.75 -2.35; O 175: 2.51 -0.80 -1.08; O 86: 0.72 -2.69 -0.79; O 90: -2.01 0.93 1.93; O 172: -2.91 0.29 -0.92; O 97: -2.54 -1.71 0.64; O 146: -0.59 -1.25 -2.90; Ga 35: 1.21 -2.89 1.02; Ga 11: 2.83 1.00 -1.43; O 103: 0.76 0.98 3.10; O 169: -1.11 -1.35 2.86; O 113: 0.11 3.27 1.32; Ga 42: -1.68 2.71 1.68; Ga 5: 0.66 -1.14 3.44; Ga 27: -2.36 -0.51 -2.81; O 73: -2.47 2.90 -0.01; O 168: -1.74 1.21 -3.21; Ga 36: 1.55 3.52 0.20", "O": "atom 162", "is": "the most changed O within 4 Å", "neighbours_(and_how_many_O_each_metal_has)": "Ga at 1.87 Å (4 O), Ga at 1.89 Å (4 O), Ga at 1.90 Å (5 O)", "from_the_defect_Å": 2.65, "in_the_perfect_film": "Ga at 1.86 Å (4 O), Ga at 1.87 Å (5 O), Ga at 1.93 Å (5 O)", "moved_from_there_Å": 0.1, "initial-state_shift_in_r²SCAN_eV": 0.59, "of_which_the_change_from_the_perfect_film_eV": 0.49, "absorption_in_the_perfect_film": {"cross-section_in_Mb_at_every_0.5_eV_from_528_eV": {"r²SCAN, whole hole": "0.00 0.00 0.00 0.00 0.00 0.00 0.00 0.01 0.05 0.14 0.37 0.76 1.36 1.59 1.11 0.69 0.56 0.60 0.68 0.64 0.59 0.60 0.64 0.73 0.74 0.74 0.79 0.73 0.59 0.51 0.48 0.44 0.41 0.41 0.41 0.40 0.35 0.30 0.26 0.25 0.27", "r²SCAN, half a hole": "0.00 0.00 0.00 0.00 0.00 0.00 0.01 0.02 0.07 0.15 0.26 0.46 0.93 1.36 1.37 1.09 0.81 0.74 0.77 0.73 0.65 0.63 0.73 0.80 0.82 0.95 1.07 0.95 0.76 0.68 0.62 0.56 0.55 0.56 0.55 0.50 0.40 0.34 0.31 0.31 0.33", "LAK, whole hole": "0.00 0.00 0.00 0.00 0.00 0.00 0.00 0.01 0.05 0.15 0.38 0.77 1.36 1.55 1.08 0.69 0.56 0.58 0.65 0.60 0.54 0.55 0.62 0.71 0.71 0.72 0.77 0.72 0.59 0.50 0.46 0.42 0.39 0.40 0.39 0.38 0.34 0.29 0.26 0.25 0.26"}, "peaks_in_eV_(and_Mb)": {"r²SCAN, whole hole": "534.4 (1.62), 537.1 (0.68), 541.0 (0.79)", "r²SCAN, half a hole": "534.7 (1.42), 541.0 (1.07)", "LAK, whole hole": "534.3 (1.58), 537.1 (0.65), 541.1 (0.77)"}, "edge_eV": {"r²SCAN, whole hole": 532.79, "r²SCAN, half a hole": 532.97, "LAK, whole hole": 532.75}, "mean_energy_eV": {"r²SCAN, whole hole": 538.89, "r²SCAN, half a hole": 539.35, "LAK, whole hole": 538.85}}, "absorption_with_the_defect": {"cross-section_in_Mb_at_every_0.5_eV_from_528_eV": {"r²SCAN, whole hole": "0.00 0.00 0.00 0.00 0.00 0.00 0.00 0.00 0.02 0.09 0.31 0.71 1.16 1.56 1.39 1.08 0.93 0.67 0.51 0.52 0.56 0.60 0.67 0.70 0.62 0.51 0.53 0.63 0.67 0.58 0.47 0.41 0.35 0.32 0.32 0.35 0.37 0.37 0.33 0.30 0.30", "r²SCAN, half a hole": "0.00 0.00 0.00 0.00 0.00 0.00 0.00 0.01 0.04 0.12 0.27 0.44 0.76 1.20 1.42 1.49 1.30 0.90 0.68 0.66 0.66 0.70 0.79 0.83 0.71 0.63 0.73 0.88 0.85 0.70 0.60 0.51 0.44 0.41 0.42 0.44 0.44 0.40 0.36 0.34 0.37", "LAK, whole hole": "0.00 0.00 0.00 0.00 0.00 0.00 0.00 0.00 0.02 0.10 0.34 0.73 1.17 1.55 1.39 1.09 0.87 0.59 0.48 0.51 0.52 0.54 0.64 0.70 0.62 0.50 0.49 0.59 0.65 0.57 0.46 0.39 0.35 0.32 0.31 0.33 0.37 0.37 0.33 0.29 0.29"}, "peaks_in_eV_(and_Mb)": {"r²SCAN, whole hole": "534.6 (1.58), 539.4 (0.70), 541.8 (0.67), 546.2 (0.38)", "r²SCAN, half a hole": "535.4 (1.49), 539.3 (0.84), 541.7 (0.90)", "LAK, whole hole": "534.6 (1.57), 539.5 (0.70), 541.9 (0.65), 546.2 (0.37)"}, "edge_eV": {"r²SCAN, whole hole": 532.9, "r²SCAN, half a hole": 532.93, "LAK, whole hole": 532.86}, "mean_energy_eV": {"r²SCAN, whole hole": 538.79, "r²SCAN, half a hole": 539.2, "LAK, whole hole": 538.75}}, "change_from_the_perfect_film_eV": {"edge": {"r²SCAN, whole hole": 0.11, "r²SCAN, half a hole": -0.04, "LAK, whole hole": 0.11}, "mean energy": {"r²SCAN, whole hole": -0.1, "r²SCAN, half a hole": -0.15, "LAK, whole hole": -0.1}}, "run_times": ["r²SCAN ground state, with core levels and field gradients, in VASP, 2 runs (179 to 180 atoms): 483 to 779 s each on 16 vCPUs (Intel Xeon).", "r²SCAN single point with a core hole, and its absorption at that density, in VASP, 2 runs (179 to 180 atoms): 1,431 to 2,438 s each on 16 vCPUs (AMD EPYC).", "r²SCAN single point with half a core hole, and its absorption at that density, in VASP, 2 runs (179 to 180 atoms): 2,272 to 2,533 s each on 16 vCPUs (AMD EPYC).", "LAK single point with a core hole, and its absorption at that density, in VASP, 2 runs (179 to 180 atoms): 1,616 to 1,804 s each on 16 vCPUs (Intel Xeon).", "LAK ground state, with core levels and field gradients, in VASP, 2 runs (179 to 180 atoms): 620 to 801 s each on 16 vCPUs (AMD EPYC)."]}